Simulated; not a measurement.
{"property": "XPS core-level shifts at a defect", "host": "rock-salt MgO", "formula": "MgO", "space_group": "Fm-3m", "defect": "B on a site of Mg next to Sc on a site of Mg", "symbol": "B_Mg–Sc_Mg(0)", "charge": 0, "series": ["Core-level shifts of B in rock-salt MgO", "Core-level shifts of Sc in rock-salt MgO", "Core-level shifts of the host's atoms around a guest on a site of Mg next to Sc on a site of Mg in rock-salt MgO"], "method": "Every value is calculated by DFT, and not measured, in the plane-wave PAW program VASP 6.6.1. The cell has 160 sites, on a lattice from r²SCAN in our DFT code, with one mean-value k-point, a cutoff of 410 eV and the PAW files B_GW, Mg_GW, O and Sc_sv. The start is the lowest state of this charge in an earlier search of many sites, shapes and spins, in r²SCAN and HSE06. Its relaxation is in the meta-GGA r²SCAN, as a closed shell. That state's bonds, charges and core levels are used to choose at most three atoms, within 5.5 Å of the defect. On that structure, r²SCAN, the screened hybrid HSE06 and the GGA PBEsol give each one's binding energy as the difference of two total energies (ΔSCF), without and with a whole core hole. Its electron leaves the cell, the valence electrons relax, and the atoms and the other core electrons are held. The hole has no spin, and there is no spin–orbit coupling. Such an energy holds a constant of the PAW file, so only its shift is given, from a reference in the same supercell. Our own code aligns each cell with the perfect one by its far atoms' core levels, and takes out the potential of a charged defect's images, as Kumagai and Oba's point charges (Phys. Rev. B 89, 195205) in the crystal's calculated static permittivity. Bader charges are from critic2, with the smooth valence density summed in the whole density's basins, so they can differ from all-electron ones. The warm-ups start from neutral atoms' density, which in a charged cell draws a harmless warning from VASP's mixer (BRMIX).", "definitions": "A positive shift is to a higher binding energy. It's that between two peaks of one sample, with one Fermi level, in the limit of few defects. A defect that moves the Fermi level also moves all the peaks together, which isn't counted. A charged defect's own potential is counted, with no screening by free carriers or by a nearby defect of the other sign. The initial-state part is from the Kohn–Sham core level in the ground state, and the screening part is the rest, which is negative where the electrons screen the hole better than at the reference. The final state is the one that an SCF with a closed shell reached, and there are no satellites, widths or intensities. Few atoms lie beside a dilute defect, so a shift doesn't show that its peak could be seen. A small v is a vacancy.", "lab_check": "This method missed its lab check, whose mark was a mean miss of 25%. On 36 shifts of a host's atom with one or two known bonds changed, r²SCAN's mean miss was 0.63 eV, or 56% of the measured shifts' mean size (59% in HSE06 and 52% in PBEsol). Of the 34 that were measured at 0.3 eV or more, it gave 33 the right sign and 1 almost no shift, but it gave the smaller shift of Si–H in silicon the wrong sign. All are lines of O, C, Si, Ge or As, so no metal's line was checked, and none was measured at a lone defect in a bulk crystal. They are of the same bond at a surface, at an interface or in a film, where its strain, screening and charge differ. Our shift was too large in 13 of the 14 where our defect was charged (mostly O–H), and too small in 15 of the 22 where it was neutral. On 6 shifts between two forms of a guest, mostly in heavily doped or implanted samples, r²SCAN's mean miss was 2.55 eV (89%), with every sign right. Most of that miss is from two shifts in SiO₂ between forms of opposite charge, which it made about 2.5 times too large.", "known_error": "In our tests in r²SCAN, a cell about twice as large moved 35 shifts at 16 charged defects by a mean 0.02 eV (1.5% of their mean size) and at most 0.08, and 12 shifts at 6 neutral ones by a mean 0.04 eV (6%) and at most 0.15, at a deep defect in silicon. A cutoff of 600 eV with harder PAW files for the light elements moved 20 shifts by a mean 0.01 eV (0.7%). Like atoms' core levels in the perfect cells differ by up to 0.04 eV, and mostly by under 0.01, so a shift of under 0.1 eV means little. Searching 61 defects again, with three times the random moves, found a lower state at 7 of their 183 stable charges (4%).", "notes": ["In our test on one pair of gas molecules, the frozen core of this PAW file for B made the B 1s shift 7% larger than all-electron ΔSCF's in PySCF."], "lines": [{"line": "B 1s", "atom": "B1", "which": "the defect's own B", "neighbours_in_r²SCAN": "2 O at 1.47 to 1.50 Å and 2 Mg at 2.51 to 2.53 Å", "Bader_charge_in_r²SCAN_e": 1.02, "against": "the line of B_Mg(+1) in the same crystal", "shift_eV": {"r²SCAN": -3.78, "HSE06": -3.67, "PBEsol": -3.26}, "agreement_between_methods": "The three methods agree on the sign. They span 0.52 eV, or 15% of their mean size.", "parts_in_r²SCAN_eV": {"initial_state": -2.72, "screening": -1.06}, "alignment_and_images_included_in_r²SCAN_eV": -0.34, "reference_sites_in_r²SCAN": [{"neighbours": "3 O at 1.41 Å and 3 Mg at 2.44 Å", "Bader_charge_e": 2.34}]}, {"line": "Sc 2p", "atom": "Sc2", "which": "the defect's own Sc", "neighbours_in_r²SCAN": "6 O at 2.02 to 2.48 Å", "Bader_charge_in_r²SCAN_e": 1.9, "against": "the line of Sc_Mg(+1) in the same crystal", "note": "With the hole the far atoms feel only part of the charge that they do of a hole in the perfect crystal (74% in PBEsol). So some charge may have fallen towards that hole, or another final state may lie close by, and this shift is less sure.", "shift_eV": {"r²SCAN": -1.98, "HSE06": -2.15, "PBEsol": -1.86}, "agreement_between_methods": "The three methods agree on the sign. They span 0.29 eV, or 15% of their mean size.", "parts_in_r²SCAN_eV": {"initial_state": -1.24, "screening": -0.74}, "alignment_and_images_included_in_r²SCAN_eV": -0.4, "reference_sites_in_r²SCAN": [{"neighbours": "6 O at 2.10 Å", "Bader_charge_e": 2.01}]}, {"line": "O 1s", "atom": "O4", "which": "the O whose bonds the defect changes most, or one of several such, which is on or near a site of its own, 1.5 Å from the nearest part of the defect", "neighbours_in_r²SCAN": "1 B at 1.50 Å and 4 Mg at 2.08 to 2.33 Å", "Bader_charge_in_r²SCAN_e": -1.68, "against": "the line of O in the perfect crystal", "shift_eV": {"r²SCAN": 0.88, "HSE06": 0.9, "PBEsol": 0.87}, "agreement_between_methods": "The three methods agree on the sign. They span 0.03 eV, or 3% of their mean size.", "parts_in_r²SCAN_eV": {"initial_state": 1.12, "screening": -0.24}, "alignment_and_images_included_in_r²SCAN_eV": 0.0, "reference_sites_in_r²SCAN": [{"neighbours": "6 Mg at 2.10 Å", "Bader_charge_e": -1.67}]}], "structure_in_r²SCAN": {"shape": "One B lies 0.72 Å from a 6-fold site of Mg, with 2 O at 1.47 to 1.50 Å and 2 Mg at 2.51 to 2.53 Å. One Sc lies 0.47 Å from a 6-fold site of Mg, with 6 O at 2.02 to 2.48 Å. Those two atoms are 2.63 Å apart.", "largest_force_eV_per_Å": 0.03, "triplet_above_the_closed_shell_at_this_structure_and_k_point_eV": 1.66, "nearest_and_most_shifted_atoms": {"columns": "atom, x, y and z (Å from the defect's middle), Bader charge (e), and initial-state shift (eV; B 1s, Mg 2p, O 1s and Sc 2p) from its own site in the perfect crystal, or for one of the defect's own atoms from its reference", "rows": ["B1 -0.989 0.326 0.806 +1.02 -2.72", "Sc2 0.990 -0.326 -0.806 +1.90 -1.24", "O3 -0.934 1.774 1.068 -1.71 +1.26", "O4 -2.413 -0.145 0.923 -1.68 +1.12", "O5 1.649 -0.403 1.107 -1.55 -0.73", "O6 -0.907 -0.410 -1.510 -1.53 -0.62", "O7 1.269 1.756 -1.086 -1.61 +0.53", "O8 1.290 -2.438 -1.093 -1.61 +0.27", "O9 1.315 -0.337 -3.265 -1.64 -0.16", "O10 3.455 -0.338 -1.111 -1.64 -0.15", "O11 -0.753 -0.309 3.211 -1.62 -0.58", "Mg12 -2.964 1.859 0.989 +1.66 +0.11", "Mg13 -0.837 1.781 -1.257 +1.66 +0.43", "Mg14 1.361 1.719 1.051 +1.67 +0.43", "Mg15 -0.781 1.748 3.167 +1.67 +0.02", "Mg16 -2.850 -0.339 -1.216 +1.67 -0.01", "O17 -0.743 -2.609 0.957 -1.64 -0.86", "Mg18 3.554 -0.363 1.001 +1.66 -0.57", "Mg19 -0.783 -0.365 -3.394 +1.65 -0.57"]}, "references": {"B_Mg(+1)": "One B lies 0.91 Å from a 6-fold site of Mg, with 3 O at 1.41 Å and 3 Mg at 2.44 Å.", "Sc_Mg(+1)": "One Sc lies on a 6-fold site of Mg, with 6 O at 2.10 Å."}, "primitive_cell_Å": ["2.1019 -2.1019 0.0000", "-2.1019 0.0000 -2.1019", "2.1019 2.1019 0.0000"], "supercell_matrix": [[1, 4, 5], [-1, -2, 3], [3, -2, -1]], "nearest_image_Å": 12.6}, "run_times": ["r²SCAN relaxation in VASP, with core levels and a triplet's single point, 3 runs (160 atoms): 461 to 546 s each on 16 vCPUs (AMD EPYC, Intel Xeon).", "r²SCAN relaxation of the perfect cell in VASP, with core levels and Bader charges (160 atoms): 262 s on 16 vCPUs (AMD EPYC).", "r²SCAN single point in VASP, and its Bader charges in critic2, 4 runs (160 atoms): 145 to 300 s each on 16 vCPUs (AMD EPYC, Intel Xeon).", "r²SCAN single points without a core hole and with each, in VASP, from a semilocal warm-up, 4 runs (160 atoms): 268 to 532 s each on 16 vCPUs (AMD EPYC).", "HSE06 single point without a core hole, in VASP, from a semilocal warm-up, 4 runs (160 atoms): 462 to 763 s each on 16 vCPUs (AMD EPYC, Intel Xeon).", "HSE06 single point with a core hole, in VASP, from a semilocal warm-up, 6 runs (160 atoms): 473 to 730 s each on 16 vCPUs (AMD EPYC, Intel Xeon).", "PBEsol single points without a core hole and with each, in VASP, from a semilocal warm-up, 4 runs (160 atoms): 109 to 254 s each on 16 vCPUs (AMD EPYC, Intel Xeon).", "PBEsol single point without a core hole, in VASP, from a semilocal warm-up (160 atoms): 59 s on 16 vCPUs (AMD EPYC)."]}